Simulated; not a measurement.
{"formula": "Ca3LaPt8", "space_group": "R3m", "property": "relaxed structure and formation energy", "method": {"name": "r²SCAN", "program": "our DFT code", "known_error": "On alloys and other crystals with few anions or none in our tests, it missed measured formation enthalpies by 0.05 eV per atom and volumes by 1.5% on average. Its competing phases and elements may have used any of our builds. Put on one zero, their energies agreed within 0.13 meV per atom in nine of ten, but about one magnetic run in fifty ended in another state."}, "notes": ["A learned potential took the relaxation's first steps, and DFT finished it. No distortion of lower symmetry was looked for, except any that an order of spins or orbitals brings, so the crystal may be unstable against one.", "The values with spin–orbit coupling rest on a further run, with no atom moved. All the others leave it out. In our tests on six compounds, our DFT code and VASP differed by 0.01 eV per atom on average in the coupling's effect on the formation energy.", "The hull is built from a list of measured and predicted phases of these elements, in the same method. Most of those were relaxed by a learned potential and then loosely by DFT, which in a few left the potential's cell as it was.", "In our tests the cohesive energies of 22 transition metals missed by 0.4 eV per atom on average, and a compound carries its elements' errors in proportion.", "The states at the Fermi level are averaged over about 0.1 eV.", "A label such as Ca1 counts that element's sites, in the structure's order.", "The formation energy is relative to fcc Ca, double hcp La and fcc Pt.", "Our list of phases has no other structure of this formula, so none was compared."], "structure": {"cell": {"a": 5.443, "c": 26.678}, "sites": [["Ca", "3a", 0, 0, 0], ["Ca", "3a", 0, 0, 0.1229], ["Ca", "3a", 0, 0, 0.4937], ["La", "3a", 0, 0, 0.6207], ["Pt", "3a", 0, 0, 0.3095], ["Pt", "3a", 0, 0, 0.8089], ["Pt", "9b", 0.1663, 0.8337, 0.3929], ["Pt", "9b", 0.1664, 0.8336, 0.8918]], "relaxed_in": "r²SCAN", "before_relaxation": {"source": "a guess, made by putting other elements into another crystal's structure, and relaxing or resizing it with learned potentials", "space_group": "R3m", "cell": {"a": 5.457, "c": 26.705}, "sites": [["Ca", "3a", 0, 0, 0], ["Ca", "3a", 0, 0, 0.123], ["Ca", "3a", 0, 0, 0.4942], ["La", "3a", 0, 0, 0.6212], ["Pt", "3a", 0, 0, 0.3096], ["Pt", "3a", 0, 0, 0.8092], ["Pt", "9b", 0.1665, 0.8335, 0.3929], ["Pt", "9b", 0.1662, 0.8338, 0.8923]]}}, "values": {"formation_energy_eV_per_atom": -1.065, "energy_above_hull_meV_per_atom": 3, "cohesive_energy_eV_per_atom": 5.7, "band_gap_eV": 0.0, "states_at_fermi_level_per_eV_per_atom": 0.83, "unenhanced_sommerfeld_coefficient_mJ_per_K2_per_mol_of_atoms": 1.96, "density_g_per_cm3": 13.25, "volume_Å3_per_atom": 19.01, "magnetic_order": "none", "formation_energy_with_spin_orbit_eV_per_atom": -1.042, "band_gap_with_spin_orbit_eV": 0.0, "states_at_fermi_level_with_spin_orbit_per_eV_per_atom": 0.85, "dimensions_of_bonding": 3, "is_polar": true, "nearest_neighbours_Å": {"Pt–Pt": 2.71, "Ca–Pt": 3.11, "La–Pt": 3.19}, "neighbours": {"Ca1": "12 Pt (6 at 3.15, 3 at 3.21 and 3 at 3.28 Å), 1 Ca at 3.28 Å and 3 La at 3.37 Å", "Ca2": "12 Pt (3 at 3.15, 3 at 3.18 and 6 at 3.20 Å) and 4 Ca (1 at 3.28 and 3 at 3.30 Å)", "Ca3": "12 Pt (3 at 3.11, 3 at 3.18 and 6 at 3.22 Å), 3 Ca at 3.30 Å and 1 La at 3.39 Å", "La": "12 Pt (6 at 3.19, 3 at 3.20 and 3 at 3.22 Å) and 4 Ca (3 at 3.37 and 1 at 3.39 Å)", "Pt1": "6 Pt (3 at 2.72 and 3 at 2.75 Å), 3 La at 3.20 Å and 3 Ca at 3.21 Å [icosahedron]", "Pt2": "6 Pt at 2.71 Å and 6 Ca at 3.18 Å [icosahedron]", "Pt3": "6 Pt (1 at 2.71, 3 at 2.72 and 2 at 2.73 Å), 5 Ca (1 at 3.11, 2 at 3.15 and 2 at 3.20 Å) and 1 La at 3.22 Å [icosahedron]", "Pt4": "6 Pt at 2.71 to 2.75 Å, 4 Ca (1 at 3.15, 2 at 3.22 and 1 at 3.28 Å) and 2 La at 3.19 Å [icosahedron]"}, "lowest_mixture_of_other_formulas": [{"formula": "CaPt2", "space_group": "Fd-3m", "share_of_atoms": 0.5, "formation_energy_eV_per_atom": -1.024, "structure_is_from": "the Materials Project"}, {"formula": "CaLaPt4", "space_group": "F-43m", "share_of_atoms": 0.5, "formation_energy_eV_per_atom": -1.112, "structure_is_from": "Alexandria"}], "energy_above_that_mixture_meV_per_atom": 3}, "notes_on_the_results": {"notes": ["The relaxed crystal is itself among the listed phases, one built by analogy with a form of Ca₃LaPd₈.", "No lower state came from starting with parallel or opposed spins."]}, "run_times": {"relaxation_and_ground_state": ["The learned potential PET-MAD, first guess at the structure, which DFT may not use (12 atoms): 15 s on 4 vCPUs (Intel Xeon).", "Our DFT code, r²SCAN single point, 18 runs (12 atoms): from 19 s (49 k-points, spin-polarised) to 40 s (196 k-points, spin-polarised, light settings) on 4 vCPUs (AMD EPYC), summing to 9.9 min.", "Our DFT code, r²SCAN single point, 3 runs (12 atoms, 196 k-points, spin-polarised, light settings): 16 to 31 s each on 16 vCPUs (AMD EPYC), summing to 64 s.", "Our DFT code, r²SCAN relaxation (12 atoms, 196 k-points, 4 steps): 10 s on 16 vCPUs (AMD EPYC).", "Our DFT code, r²SCAN single point with band energies (12 atoms, 196 k-points, bands at 98 k-points): 18 s on 16 vCPUs (AMD EPYC).", "Our DFT code, r²SCAN single point with density of states (12 atoms, 108 k-points, 864-point k-mesh for the density of states): 14 s on 16 vCPUs (AMD EPYC).", "Our DFT code, r²SCAN+SOC single point with density of states (12 atoms, 108 k-points, 864-point k-mesh for the density of states): 58 s on 16 vCPUs (AMD EPYC).", "Together these used 84 vCPU-minutes."]}}